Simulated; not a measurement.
{"material": "amorphous Zn₅₈Ga₂₄Mg₁₈ oxide", "nominal_atomic_percent": {"Ga": 11.32, "Mg": 8.49, "O": 52.83, "Zn": 27.36}, "how_its_cells_were_made": "The learned potential PET-MAD-S 1.6 cooled 6 melts of about 101 atoms (starting temperature 2600 to 3500 K) at 58 to 76 K/ps, with its pressure corrected to DFT's, to 45% of their starting temperature, and then to 300 K in a few ps. VASP, in r²SCAN+rVV10 without spin, then relaxed each glass's atoms and volume at 0 K. Springs kept the hot anions from pairing. So fast a quench leaves more disorder than a real glass has, and the composition may really crystallise or unmix.", "cell": "Number 1 of 6. One cell's values scatter about the glass's.", "atoms_in_the_cell": {"Ga": 12, "Mg": 9, "O": 55, "Zn": 28}, "structure": {"method": "A learned potential's quench, last relaxed in r²SCAN+rVV10 by our DFT code.", "cubic_cell_side_angstrom": 10.667, "positions_angstrom": {"Ga": [[8.95, 0.19, 8.19], [9.12, 7.84, 8.27], [7.52, 2.46, 10.28], [8.35, 4.07, 1.68], [3.66, 4.29, 6.43], [5.33, 4.55, 0.4], [1.24, 1.55, 8.33], [0.9, 1.73, 2.72], [0.07, 7.82, 5.52], [6.95, 6.29, 3.03], [1.61, 6.5, 7.88], [4.56, 6.89, 8.54]], "Mg": [[7.04, 5.6, 8.63], [10.17, 0.28, 5.31], [2.21, 10.1, 4.23], [9.38, 3.01, 4.46], [5.81, 1.8, 2.15], [5.43, 7.61, 0.56], [1.1, 5.5, 4.29], [0.4, 10.37, 0.09], [6.13, 9.28, 8.01]], "O": [[1.54, 2.31, 9.97], [10.31, 4.49, 5.19], [0.28, 1.77, 4.41], [3.52, 5.36, 8.0], [2.63, 2.84, 7.51], [9.08, 3.71, 10.62], [10.61, 0.06, 8.92], [2.16, 9.51, 10.62], [0.91, 4.98, 8.6], [8.79, 10.41, 6.46], [5.63, 6.02, 9.96], [0.8, 9.51, 5.65], [4.95, 3.01, 6.09], [7.92, 4.62, 7.22], [0.3, 7.87, 8.29], [4.46, 8.81, 1.82], [5.43, 5.92, 2.02], [8.14, 1.73, 8.71], [1.25, 3.38, 1.9], [3.47, 4.3, 0.31], [2.54, 6.0, 2.96], [8.06, 9.3, 8.87], [0.57, 6.26, 0.57], [1.5, 8.95, 2.61], [1.42, 6.6, 5.99], [10.48, 1.01, 1.39], [9.86, 8.91, 0.78], [7.97, 2.36, 5.59], [3.43, 0.68, 5.28], [6.18, 0.37, 3.53], [4.42, 1.25, 0.75], [8.41, 5.84, 1.99], [7.5, 0.9, 0.74], [4.46, 3.17, 2.91], [9.09, 10.08, 3.75], [5.98, 3.31, 9.55], [8.64, 6.52, 9.47], [8.82, 2.71, 2.72], [6.65, 3.47, 1.26], [2.45, 3.95, 5.0], [9.02, 7.53, 6.39], [6.76, 7.85, 4.03], [10.58, 2.05, 7.11], [2.41, 0.17, 7.95], [6.3, 9.73, 6.07], [5.07, 0.32, 8.33], [2.52, 0.89, 2.74], [2.99, 7.84, 7.79], [7.2, 5.29, 4.62], [7.15, 8.34, 1.19], [4.38, 5.8, 5.33], [3.6, 8.69, 4.55], [4.95, 8.48, 9.5], [10.3, 7.1, 3.92], [6.14, 7.09, 7.49]], "Zn": [[7.12, 0.72, 5.45], [5.02, 1.61, 9.65], [3.32, 10.33, 1.35], [3.16, 7.81, 2.85], [3.63, 2.31, 4.38], [10.22, 8.73, 2.83], [8.82, 7.24, 0.72], [1.17, 9.46, 7.65], [6.07, 6.75, 5.61], [8.72, 0.77, 2.37], [3.49, 9.7, 9.15], [10.2, 5.35, 9.83], [3.27, 7.38, 5.83], [7.97, 9.76, 0.19], [1.94, 5.16, 1.33], [3.94, 1.3, 7.06], [1.24, 8.0, 0.81], [3.16, 2.62, 1.42], [4.19, 5.03, 3.44], [6.63, 3.78, 5.82], [4.86, 10.11, 4.87], [2.54, 3.94, 9.21], [6.21, 9.27, 2.68], [7.98, 8.94, 5.2], [0.05, 2.73, 0.37], [8.86, 5.62, 5.74], [8.86, 2.96, 7.37], [1.0, 3.16, 5.97]]}}, "density": {"method": "The volume that VASP's r²SCAN+rVV10 gave after the learned potential's quench.", "known_error": "It was 4% from the measured density (root mean square) in 45 oxide glasses and dense films.", "g_per_cm3": 5.15}, "thermal_conductivity": {"method": "Calculated by the harmonic theory of Allen and Feldman, in r²SCAN+rVV10 without spin, by our plane-wave PAW DFT code. That relaxed the cell's atoms again at its volume, to 0.003 eV/Å, and found its force constants by perturbation theory, at 500 eV and Γ. They were interpolated to 4×4×4 wavevectors, with the long-ranged forces of the Born charges. A mode's diffusivity sums its couplings to the others by the heat flux, and we gave that sum's delta function a Gaussian's standard deviation of 1 meV, which is four spacings of the lower half of the modes. The modes have Bose–Einstein statistics, and the structure is frozen at every temperature. Anharmonicity, the long free paths of sound waves, any electrons' heat and a film's interfaces are left out.", "known_error": "It usually reads low, and it failed its check on films. For about 55 bulk oxide glasses at room temperature, it gave a median 0.8 of the measured value, and 0.65 to 1.1 for eight in ten. About a quarter of those were measured as diffusivities, which we multiplied by our own heat capacities. For 19 oxide and nitride films the median was 0.8 too, but that range was 0.5 to 1.6, and it predicted the changes between one laboratory's films no better than assuming none. In–Zn and In–Ga–Zn oxides read 0.45 to 0.75, and no oxide of Hf or Zr could be checked. Other temperatures are nearly unchecked, and the cold values can be much lower still, as Si₃N₄'s was at 100 K.", "at_300_k_w_per_m_k": 0.845, "along_x_y_and_z_at_300_k_w_per_m_k": [0.781, 0.943, 0.812], "by_temperature_w_per_m_k": {"100 K": 0.478, "150 K": 0.627, "200 K": 0.728, "250 K": 0.797, "300 K": 0.845, "400 K": 0.902, "500 K": 0.933, "600 K": 0.951}}, "dielectric_response": {"method": "Perturbation theory in r²SCAN+rVV10 by our DFT code, on a shifted 2×2×2 mesh, with the ions' part from the harmonic modes at Γ. One soft mode can dominate that part in a cell.", "known_error": "These weren't themselves checked against measurements. In 356 oxide cells both constants were a median 2% above those of a method in VASP, whose static constant erred by about 25% against measured oxides. That one was 1.6 to 1.8 times too high for five of nine films with much La or Zr, and only 0.4 to 0.6 of the four highest measured constants, those of Nb₂O₅, SrTa₂O₆, LaLuO₃ and a bismuth borate.", "electronic_dielectric_constant": 3.84, "static_dielectric_constant": 12.8, "mean_born_charges_e": {"Ga": 2.84, "Mg": 2.04, "O": -2.01, "Zn": 2.07}}, "run_times": ["r²SCAN+rVV10 relaxation, perturbation theory with a field and Allen–Feldman sums in our DFT code (104 atoms): 642 s on 16 vCPUs (AMD EPYC)."]}